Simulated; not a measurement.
{"formula": "ZrNbHgC", "space_group": "P-3m1", "property": "optical response and colour of a metal", "method": {"name": "r²SCAN", "program": "dft", "known_error": "In our tests on 21 metals, its reflectance near 633 nm missed the measured one by 4 percentage points in the median, but by 19 to 28 in copper, TiN and AuAl₂, and in an earlier test by 38 in VN."}, "notes": ["The spectrum is that of independent particles, without local fields or spin–orbit coupling. The free electrons' damping isn't calculated, but taken as 0.1 eV. The transitions between bands are smeared by 0.1 eV, and their lifetimes, which would smooth peaks and dips, are left out.", "A reflectance is a flat surface's at normal incidence, and the colour is that of its mirror reflection in daylight. They and ε are means over polarisations. The film is free-standing and has that mean ε, and the sunlight is AM1.5G. The sphere is far smaller than the wavelength, and a value for a range is a mean over photon energy.", "The lowest plasmon is taken as the first energy at which ε₁ rises through zero with an ε₂ under 2, or under 5 if that zero is sharp. The strongest peak of energy loss can lie far higher. Over 8 eV ε₁ often grazes zero, so the plasmon can be many eV wide, and another zero could have counted. Its energy hasn't been tested against measurement."], "structure": {"cell": {"a": 3.296, "c": 14.399}, "sites": [["Zr", "2d", "1/3", "2/3", 0.0876], ["Nb", "2d", "1/3", "2/3", 0.4242], ["Hg", "2d", "1/3", "2/3", 0.7413], ["C", "1a", 0, 0, 0], ["C", "1b", 0, 0, 0.5]], "relaxed_in": "r²SCAN", "starting_structure": "a calculated one, made by putting other elements into a structure from the Materials Project or the Crystallography Open Database and relaxing it with the learned potential PET-OMat"}, "values": {"unscreened_plasma_energy_of_free_electrons_eV": 3.79, "least_unscreened_plasma_energy_over_polarisations_eV": 2.26, "polarisation_of_plasmon_and_onset": "across c", "lowest_plasmon_eV": 15.71, "interband_onset_eV": null, "reflectance_percent": {"450 nm": 47, "550 nm": 50, "633 nm": 53, "650 nm": 55}, "permittivity_at_633_nm": {"ε1": 0.05, "ε2": 20}, "interband_ε2": {"0.5 eV": 39, "0.75 eV": 33, "1 eV": 29, "1.25 eV": 26, "1.5 eV": 22, "2 eV": 19, "3 eV": 13, "5 eV": 8.7}, "colour_CIELAB": {"L*": 76, "a*": 1, "b*": 3, "C*": 3}, "sunlight_absorbed_by_an_opaque_piece_percent": 46, "daylight_through_a_10_nm_film_percent": 26, "width_of_hyperbolic_range_eV": 0.0, "absorption_of_a_small_sphere_in_water_um2_per_um3": {"400 to 700 nm": 15, "700 to 1350 nm": 5.2}, "mean_interband_ε2_from_800_to_2500_nm": 29}, "ground_state": {"method": "r²SCAN", "program": "dft", "energy_above_hull_meV_per_atom": 42, "magnetic_order": "none"}, "notes_on_the_results": {"notes": ["The free electrons' plasma energy is 3.79 eV (4.4 across c and 2.3 along c). The plasmon is given for light polarised across c, where the crystal conducts best. That polarisation's ε₁ first rises through zero at 1.48 eV, but with an ε₂ of 18 that is too damped to count as a plasmon. The lowest zero that is sharp, or has little loss, is the plasmon at 15.71 eV.", "Up to 8 eV, the mean ε₂ of the transitions between bands has a local peak of 9.8 at 5.5 eV. For light polarised across c, the ε₂ of the transitions between bands is already over 1 at 0.3 eV, the lowest energy that is looked at, so no onset is given. A clear window, in which it stays under 1 just above the plasmon, is looked for only where the plasmon lies under 5 eV.", "At 633 nm, by axis, ε is 1.1 + 21i across c and −2.0 + 17i along c.", "The absorption of a small sphere of it in water has no strong, clear peak between 0.5 and 5 eV, but rises to 45 μm² per μm³ by 5 eV. The sphere's plasmon needs ε₁ near −3.5 and a small ε₂.", "From 0.57 eV to 1.47 eV, ε₁ is negative for one polarisation and positive for another, and that is the widest of several such stretches. But to count as hyperbolic it has to be larger in size than ε₂ in both, and no such range is 0.05 eV wide. Within that stretch it comes nearest at 1.28 eV, where ε is −5.8 + 26i across c and 17 + 25i along c."]}, "run_times": {"this_property": ["r²SCAN single point with independent-particle optics (8 atoms, 441 k-points, 111 bands, k·p interpolation between the k-points): 81 s on 4 vCPUs (Intel Xeon)."]}}